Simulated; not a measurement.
{"formula": "Pb4ZrTi3O12", "space_group": "I4mm", "property": "surface energy and band edges", "of": {"face": "(1 0 0)", "terminations": ["ZrTi3O8, with Pb4O4 at 1.97 Å beneath it as cut", "Pb4O4, with ZrTi3O8 at 1.97 Å beneath it as cut"]}, "method": {"name": "r²SCAN on a slab, with HSE06 for the band edges that are marked so", "program": "dft", "known_error": "In our tests on ten faces, ionisation energies were on average 0.4 eV off in HSE06 and 0.8 in r²SCAN, and up to 1.1 and 1.7 too low (MgO), and seven faces' affinities 0.3 and 0.4 eV off on average, and up to 0.9 and 1.2; the surface energy is untested."}, "notes": ["The slab's two sides differ, so its energy and stress are their means, and any pair of numbers is in the order of the terminations.", "The slab is bare and stoichiometric. A learned potential (PET-OMat) chose its cut and starting positions, from which r²SCAN relaxed it, with its middle held. A reconstruction may have been missed.", "The remaining notes are on the crystal's structure and ground state.", "The gap in r²SCAN is typically 20 to 30% too narrow, by our tests."], "caution": "Some of these results are doubtful; see the notes after them.", "structure": {"cell": {"a": 7.869, "c": 8.669}, "sites": [["Pb", "8c", 0.241, 0.241, 0], ["Zr", "2a", 0, 0, 0.2853], ["Ti", "2a", 0, 0, 0.7703], ["Ti", "4b", 0, 0.5, 0.2744], ["O", "2a", 0, 0, 0.0594], ["O", "2a", 0, 0, 0.5675], ["O", "4b", 0, 0.5, 0.0734], ["O", "8d", 0.2482, 0, 0.8185], ["O", "8d", 0.2601, 0, 0.3261]], "relaxed_in": "r²SCAN", "starting_structure": "an ordered model of a disordered alloy, made by putting other elements into a structure from the Materials Project or the Crystallography Open Database and relaxing it with the learned potential PET-OMat", "slab": {"atoms": 100, "thickness_A": 19.7, "surface_cell": {"a": 7.87, "b": 8.67, "gamma": 90.0}}}, "values": {"mean_surface_energy_J_per_m2": 0.85, "ionisation_energy_eV": [5.61, 4.87], "electron_affinity_eV": [3.19, 2.45], "ionisation_energy_hse06_eV": [5.96, 5.21], "electron_affinity_hse06_eV": [2.63, 1.88], "mean_tensile_surface_stress_averaged_over_directions_N_per_m": 1.6, "outer_atoms_move_out_from_slab_middle_A": [{"O": {"least": -0.11, "greatest": 0.15}, "Zr": -0.05, "Ti": {"least": -0.2, "greatest": -0.07}}, {"O": -0.06, "Pb": -0.09}]}, "ground_state": {"method": "r²SCAN", "program": "dft", "energy_above_hull_meV_per_atom": 17, "magnetic_order": "none"}, "notes_on_the_results": {"notes": ["The surface stress isn't converged with thickness: a thinner slab gives 1.9 N/m.", "The cut breaks 8.8 Pb–O (2.46 to 2.73 Å), 4.4 Ti–O (1.94 to 2.02 Å) and 1.5 Zr–O (2.08 Å) bonds per nm², besides 8.8 Pb–O (2.86 to 2.94 Å) contacts, for the two new faces together.", "The values leave out spin–orbit coupling, which takes the crystal's gap from 2.42 to 2.40 eV, and can move both band edges.", "Another cut of this face gives 0.81 J/m²."]}, "run_times": {"this_property": ["The learned potential PET-OMat, first guess at the structure, which DFT may not use (20 atoms): 8 s on 4 vCPUs (AMD EPYC).", "The learned potential PET-OMat, screening and relaxations of candidate slabs, 5 runs (at most 128 atoms): from 2.2 min (1 face) to 9.2 min (12 faces) on 16 vCPUs (AMD EPYC), summing to 21 min.", "r²SCAN single point, 18 runs (cell with vacuum): from 18 s (60 atoms, 4 k-points) to 3.1 min (160 atoms, 6 k-points) on 16 vCPUs, summing to 21 min.", "r²SCAN single point, 8 runs: from 17 s (20 atoms, 45 k-points) to 58 s (60 atoms, 9 k-points, cell with vacuum) on 4 vCPUs, summing to 4.4 min.", "r²SCAN relaxation in a fixed cell, 10 runs (cell with vacuum): from 47 s (40 atoms, 9 k-points, 10 steps) to 6.0 min (160 atoms, 4 k-points, 17 steps) on 16 vCPUs (AMD EPYC), summing to 22 min.", "r²SCAN single point with band energies, 5 runs (cell with vacuum): from 55 s (60 atoms, 9 k-points, bands at 20 k-points) to 7.4 min (160 atoms, 6 k-points, bands at 17 k-points) on 16 vCPUs (AMD EPYC), summing to 19 min.", "r²SCAN single point with band energies, 2 runs (20 atoms, bands at 1 k-point): 13 s (3×3×3 k-mesh) and 16 s (32 k-points) on 4 vCPUs (AMD EPYC).", "HSE06 single point (20 atoms, 32 k-points): 22 s on 16 vCPUs (AMD EPYC).", "HSE06 single point, 4 runs (cell with vacuum): from 10 min (40 atoms, 4 k-points) to 84 min (100 atoms, 2 k-points) on 16 vCPUs (AMD EPYC), summing to 2.2 h.", "Together these used 58 vCPU-hours.", "These runs were for 8 cuts of its faces together."]}}